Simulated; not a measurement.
{"formula": "NbPt12In3", "space_group": "P4/mmm", "property": "relaxed structure and formation energy", "method": {"name": "r²SCAN", "program": "our DFT code", "known_error": "On alloys and other crystals with few anions or none in our tests, it missed measured formation enthalpies by 0.05 eV per atom and volumes by 1.5% on average. Its competing phases and elements may have used any of our builds. Put on one zero, their energies agreed within 0.13 meV per atom in nine of ten, but about one magnetic run in fifty ended in another state."}, "notes": ["A learned potential took the relaxation's first steps, and DFT finished it. No distortion of lower symmetry was looked for, except any that an order of spins or orbitals brings, so the crystal may be unstable against one.", "The values with spin–orbit coupling rest on a further run, with no atom moved. All the others leave it out. In our tests on six compounds, our DFT code and VASP differed by 0.01 eV per atom on average in the coupling's effect on the formation energy.", "The hull is built from a list of measured and predicted phases of these elements, in the same method. Most of those were relaxed by a learned potential and then loosely by DFT, which in a few left the potential's cell as it was.", "In our tests the cohesive energies of 22 transition metals missed by 0.4 eV per atom on average, and a compound carries its elements' errors in proportion.", "The states at the Fermi level are averaged over about 0.1 eV.", "A label such as Pt1 counts that element's sites, in the structure's order.", "The formation energy is relative to bcc Nb, fcc Pt and tetragonal In.", "Our list of phases has no other structure of this formula, so none was compared."], "structure": {"cell": {"a": 4.006, "c": 15.991}, "sites": [["Nb", "1a", 0, 0, 0], ["Pt", "1c", 0.5, 0.5, 0], ["Pt", "1d", 0.5, 0.5, 0.5], ["Pt", "2h", 0.5, 0.5, 0.2464], ["Pt", "4i", 0, 0.5, 0.1187], ["Pt", "4i", 0, 0.5, 0.3745], ["In", "1b", 0, 0, 0.5], ["In", "2g", 0, 0, 0.2514]], "relaxed_in": "r²SCAN", "before_relaxation": {"source": "a calculated one from the Alexandria database", "space_group": "P4/mmm", "cell": {"a": 4.039, "c": 16.129}, "sites": [["Nb", "1a", 0, 0, 0], ["Pt", "1c", 0.5, 0.5, 0], ["Pt", "1d", 0.5, 0.5, 0.5], ["Pt", "2h", 0.5, 0.5, 0.2465], ["Pt", "4i", 0, 0.5, 0.1187], ["Pt", "4i", 0, 0.5, 0.3746], ["In", "1b", 0, 0, 0.5], ["In", "2g", 0, 0, 0.2513]]}}, "values": {"formation_energy_eV_per_atom": -0.538, "energy_above_hull_meV_per_atom": 0, "cohesive_energy_eV_per_atom": 5.65, "band_gap_eV": 0.0, "states_at_fermi_level_per_eV_per_atom": 0.53, "unenhanced_sommerfeld_coefficient_mJ_per_K2_per_mol_of_atoms": 1.26, "density_g_per_cm3": 17.97, "volume_Å3_per_atom": 16.04, "magnetic_order": "none", "formation_energy_with_spin_orbit_eV_per_atom": -0.508, "band_gap_with_spin_orbit_eV": 0.0, "states_at_fermi_level_with_spin_orbit_per_eV_per_atom": 0.47, "dimensions_of_bonding": 3, "is_polar": false, "nearest_neighbours_Å": {"Nb–Pt": 2.76, "Pt–Pt": 2.76, "Pt–In": 2.81}, "neighbours": {"Nb": "12 Pt (8 at 2.76 and 4 at 2.83 Å) [cuboctahedron]", "Pt1": "8 Pt at 2.76 Å and 4 Nb at 2.83 Å [cuboctahedron]", "Pt2, Pt3 and Pt5": "4 In at 2.81 to 2.84 Å and 8 Pt at 2.83 to 2.86 Å [cuboctahedron]", "Pt4": "2 Nb at 2.76 Å, 8 Pt (2 at 2.76, 4 at 2.83 and 2 at 2.86 Å) and 2 In at 2.92 Å [cuboctahedron]", "In1 and In2": "12 Pt at 2.81 to 2.92 Å [cuboctahedron]"}, "shortest_distances_of_other_pairs_Å": {"In–In": 3.98}, "lowest_mixture_of_other_formulas": [{"formula": "NbPt9In2", "space_group": "P4/mmm", "share_of_atoms": 0.75, "formation_energy_eV_per_atom": -0.573, "structure_is_from": "Alexandria"}, {"formula": "Pt3In", "space_group": "Pm-3m", "share_of_atoms": 0.25, "formation_energy_eV_per_atom": -0.433, "structure_is_from": "the Materials Project"}], "energy_above_that_mixture_meV_per_atom": 0}, "notes_on_the_results": {"notes": ["The relaxed crystal is itself among the listed phases, one from Alexandria.", "No lower state came from starting with parallel or opposed spins."]}, "run_times": {"relaxation_and_ground_state": ["The learned potential PET-MAD, first guess at the structure, which DFT may not use (16 atoms): 17 s on 4 vCPUs (AMD EPYC).", "Our DFT code, r²SCAN single point, 12 runs: from 9 s (16 atoms, 32 k-points, spin-polarised) to 96 s (32 atoms, 98 k-points, spin-polarised, light settings) on 4 vCPUs, summing to 8.1 min.", "Our DFT code, r²SCAN relaxation (16 atoms, 243 k-points, 4 steps): 13 s on 16 vCPUs (AMD EPYC).", "Our DFT code, r²SCAN single point with band energies (16 atoms, 196 k-points, bands at 103 k-points): 49 s on 4 vCPUs (AMD EPYC).", "Our DFT code, r²SCAN single point with density of states (16 atoms, 98 k-points, 784-point k-mesh for the density of states): 42 s on 4 vCPUs (Intel Xeon 6975P-C).", "Our DFT code, r²SCAN+SOC single point with density of states (16 atoms, 98 k-points, 784-point k-mesh for the density of states): 50 s on 16 vCPUs (AMD EPYC).", "Together these used 57 vCPU-minutes."]}}